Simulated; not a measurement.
{"series": "Wet etching of SiF₃–SiH(SiH₃)₂, with 3 further water molecules", "what_changes": "the etchant", "about": "These values are gathered from the members' own records, and the series may have further members that aren't given here. A pair of members is compared in the methods that have both. The methods disagree on it if two put it in opposite orders, each by more than any stated margin, and it's otherwise too close to tell if one is within that margin. Signs are counted likewise. A percentage is null where the mean size is within the margin. Agreement between methods doesn't show that they're right.", "quantities": [{"quantity": "the free-energy barrier at 25 °C, in kJ/mol, as the largest rise from the separate reactants, their complex or an intermediate", "methods_and_checks": ["Each cluster is a free molecule, whose name gives the bond that breaks after a dash, or as atoms 1 and 2 of its SMILES, and one step's rate isn't a film's etch rate. The functionals' values are def2-TZVPD single points by PySCF 2.15.1, in SMD water unless another continuum is named, on B3LYP-D4's structures, which a learned potential proposed, and with B3LYP-D4's vibrations. Any CCSD(T) is Psi4 1.11's DLPNO, with MP2's correction to the basis limit and ωB97M-V's solvation. The separate reactants are the cluster alone, and the etchant with its waters, each at 1 mol/L but for water, which is pure. Every method's barrier is along the path whose top is the lowest found by ωB97M-V, though it may start from a minimum beside that path, and every method's highest free energy is on that same path, which needn't be the lowest by the other methods. These calculations missed their check against measurements. ωB97M-V's barriers are 13 kJ/mol (17%) off on average for molecules in water, and order 49 of 53 clearly different pairs rightly, but its differences are about as far off as the measured ones are large. Against films' etch rates it's 27 kJ/mol (30%) off for Si, Ge and their compounds, and 44 (54%) too low for metals' oxides. It orders only 24 of 35 clear pairs of films rightly, and wrongly makes nitride faster than silica in dilute HF, and Ge slower than Si in H₂O₂.", {"for": ["OH⁻"], "about": "Water's own path also runs in such a bath, so a barrier above water's doesn't mean that this etchant slows the step."}, {"for": ["H₂O₂, as an oxidant", "HO₂⁻, as an oxidant", "peracetic acid, as an oxidant"], "about": "In our oxidations by peroxides, ωB97M-V is on average 14 kJ/mol (about 12% of the barrier) above CCSD(T) at 100 highest saddles whose O–O is over 1.7 Å, by up to 49, but on average level with it at 292 shorter ones. So a barrier with a long O–O is probably too high, and its choice between two mechanisms with unlike O–O lengths is unreliable."}, {"for": ["H₂O₂, as an oxidant", "HO₂⁻, as an oxidant", "peracetic acid, as an oxidant"], "about": "The products' complex is the lowest oxidised form that was found, which may lie further steps beyond the last saddle."}], "members": [{"member": "water", "note": "Associative.", "ωB97M-V": 75.6, "PBE0-D3(BJ)": 74.2, "r²SCAN-D4": 69.0, "LC-ωPBE-D3(BJ)": 92.8, "ωB97M-V in C-PCM": 94.6}, {"member": "OH⁻", "note": "Associative.", "ωB97M-V": 53.2, "PBE0-D3(BJ)": 51.4, "r²SCAN-D4": 49.5, "LC-ωPBE-D3(BJ)": 70.9, "ωB97M-V in C-PCM": 54.8}, {"member": "HF", "note": "Associative. Its record lists a doubt.", "ωB97M-V": 83.5, "PBE0-D3(BJ)": 87.5, "r²SCAN-D4": 77.6, "LC-ωPBE-D3(BJ)": 105.5, "ωB97M-V in C-PCM": 95.7}, {"member": "F⁻", "note": "Associative.", "ωB97M-V": 53.8, "PBE0-D3(BJ)": 58.1, "r²SCAN-D4": 48.8, "LC-ωPBE-D3(BJ)": 74.7, "CCSD(T)": 61.1, "ωB97M-V in C-PCM": 49.8}, {"member": "HF₂⁻", "note": "Associative.", "ωB97M-V": 44.5, "PBE0-D3(BJ)": 50.0, "r²SCAN-D4": 39.6, "LC-ωPBE-D3(BJ)": 68.0, "ωB97M-V in C-PCM": 52.5}, {"member": "H₂O₂, as an oxidant", "note": "Oxidation in several steps.", "ωB97M-V": 59.2, "PBE0-D3(BJ)": 45.3, "r²SCAN-D4": 27.5, "LC-ωPBE-D3(BJ)": 77.1, "ωB97M-V in C-PCM": 71.1}, {"member": "HO₂⁻, as an oxidant", "note": "Oxidation in several steps. Its record lists a doubt.", "ωB97M-V": 43.9, "PBE0-D3(BJ)": 38.3, "r²SCAN-D4": 30.9, "LC-ωPBE-D3(BJ)": 63.6, "ωB97M-V in C-PCM": 44.9}, {"member": "peracetic acid, as an oxidant", "note": "Oxidation in several steps. Its record lists a doubt.", "ωB97M-V": 48.9, "PBE0-D3(BJ)": 39.3, "r²SCAN-D4": 24.9, "LC-ωPBE-D3(BJ)": 65.3, "ωB97M-V in C-PCM": 62.6}], "agreement": {"margin": 4.0, "all methods": {"on_each_member's_sign": {"agree": 8, "disagree": 0}, "on_each_pair's_order": {"agree": 14, "disagree": 8, "too_close_to_tell": 6}}, "PBE0-D3(BJ) against ωB97M-V": {"on_each_member's_sign": {"agree": 8, "disagree": 0}, "on_each_pair's_order": {"agree": 20, "disagree": 4, "too_close_to_tell": 4}, "mean_difference": -2.31, "mean_absolute_difference_as_percent_of_the_mean_size": 10.0, "mean_absolute_difference_in_changes_between_members_as_percent_of_their_mean_size": 50.5}, "r²SCAN-D4 against ωB97M-V": {"on_each_member's_sign": {"agree": 8, "disagree": 0}, "on_each_pair's_order": {"agree": 19, "disagree": 5, "too_close_to_tell": 4}, "mean_difference": -11.9, "mean_absolute_difference_as_percent_of_the_mean_size": 20.5, "mean_absolute_difference_in_changes_between_members_as_percent_of_their_mean_size": 68.1}, "LC-ωPBE-D3(BJ) against ωB97M-V": {"on_each_member's_sign": {"agree": 8, "disagree": 0}, "on_each_pair's_order": {"agree": 22, "disagree": 0, "too_close_to_tell": 6}, "mean_difference": 19.4, "mean_absolute_difference_as_percent_of_the_mean_size": 33.6, "mean_absolute_difference_in_changes_between_members_as_percent_of_their_mean_size": 18.3}, "ωB97M-V in C-PCM against ωB97M-V": {"on_each_member's_sign": {"agree": 8, "disagree": 0}, "on_each_pair's_order": {"agree": 21, "disagree": 2, "too_close_to_tell": 5}, "mean_difference": 7.92, "mean_absolute_difference_as_percent_of_the_mean_size": 15.4, "mean_absolute_difference_in_changes_between_members_as_percent_of_their_mean_size": 56.1}}}, {"quantity": "the path's highest free energy above the separate reactants at 25 °C, in kJ/mol", "methods_and_checks": ["Each cluster is a free molecule, whose name gives the bond that breaks after a dash, or as atoms 1 and 2 of its SMILES, and one step's rate isn't a film's etch rate. The functionals' values are def2-TZVPD single points by PySCF 2.15.1, in SMD water unless another continuum is named, on B3LYP-D4's structures, which a learned potential proposed, and with B3LYP-D4's vibrations. Any CCSD(T) is Psi4 1.11's DLPNO, with MP2's correction to the basis limit and ωB97M-V's solvation. The separate reactants are the cluster alone, and the etchant with its waters, each at 1 mol/L but for water, which is pure. Every method's barrier is along the path whose top is the lowest found by ωB97M-V, though it may start from a minimum beside that path, and every method's highest free energy is on that same path, which needn't be the lowest by the other methods. These calculations missed their check against measurements. ωB97M-V's barriers are 13 kJ/mol (17%) off on average for molecules in water, and order 49 of 53 clearly different pairs rightly, but its differences are about as far off as the measured ones are large. Against films' etch rates it's 27 kJ/mol (30%) off for Si, Ge and their compounds, and 44 (54%) too low for metals' oxides. It orders only 24 of 35 clear pairs of films rightly, and wrongly makes nitride faster than silica in dilute HF, and Ge slower than Si in H₂O₂.", {"for": ["OH⁻"], "about": "Water's own path also runs in such a bath, so a barrier above water's doesn't mean that this etchant slows the step."}, {"for": ["H₂O₂, as an oxidant", "HO₂⁻, as an oxidant", "peracetic acid, as an oxidant"], "about": "In our oxidations by peroxides, ωB97M-V is on average 14 kJ/mol (about 12% of the barrier) above CCSD(T) at 100 highest saddles whose O–O is over 1.7 Å, by up to 49, but on average level with it at 292 shorter ones. So a barrier with a long O–O is probably too high, and its choice between two mechanisms with unlike O–O lengths is unreliable."}, {"for": ["H₂O₂, as an oxidant", "HO₂⁻, as an oxidant", "peracetic acid, as an oxidant"], "about": "The products' complex is the lowest oxidised form that was found, which may lie further steps beyond the last saddle."}], "members": [{"member": "water", "ωB97M-V": 75.6, "PBE0-D3(BJ)": 74.2, "r²SCAN-D4": 69.0, "LC-ωPBE-D3(BJ)": 92.8, "ωB97M-V in C-PCM": 94.6}, {"member": "OH⁻", "ωB97M-V": 30.6, "PBE0-D3(BJ)": 37.2, "r²SCAN-D4": 30.4, "LC-ωPBE-D3(BJ)": 35.6, "ωB97M-V in C-PCM": 35.6}, {"member": "HF", "ωB97M-V": 83.5, "PBE0-D3(BJ)": 87.5, "r²SCAN-D4": 76.1, "LC-ωPBE-D3(BJ)": 105.5, "ωB97M-V in C-PCM": 95.7}, {"member": "F⁻", "ωB97M-V": 27.6, "PBE0-D3(BJ)": 35.4, "r²SCAN-D4": 28.2, "LC-ωPBE-D3(BJ)": 52.6, "CCSD(T)": 37.1, "ωB97M-V in C-PCM": 35.7}, {"member": "HF₂⁻", "ωB97M-V": 30.5, "PBE0-D3(BJ)": 38.4, "r²SCAN-D4": 27.0, "LC-ωPBE-D3(BJ)": 58.2, "ωB97M-V in C-PCM": 39.9}, {"member": "H₂O₂, as an oxidant", "ωB97M-V": 59.2, "PBE0-D3(BJ)": 45.3, "r²SCAN-D4": 27.5, "LC-ωPBE-D3(BJ)": 77.1, "ωB97M-V in C-PCM": 71.1}, {"member": "HO₂⁻, as an oxidant", "ωB97M-V": 31.7, "PBE0-D3(BJ)": 38.3, "r²SCAN-D4": 30.9, "LC-ωPBE-D3(BJ)": 39.7, "ωB97M-V in C-PCM": 31.8}, {"member": "peracetic acid, as an oxidant", "ωB97M-V": 48.9, "PBE0-D3(BJ)": 39.3, "r²SCAN-D4": 24.9, "LC-ωPBE-D3(BJ)": 65.3, "ωB97M-V in C-PCM": 62.6}], "agreement": {"margin": 4.0, "all methods": {"on_each_member's_sign": {"agree": 8, "disagree": 0}, "on_each_pair's_order": {"agree": 12, "disagree": 3, "too_close_to_tell": 13}}, "PBE0-D3(BJ) against ωB97M-V": {"on_each_member's_sign": {"agree": 8, "disagree": 0}, "on_each_pair's_order": {"agree": 18, "disagree": 0, "too_close_to_tell": 10}, "mean_difference": 1.0, "mean_absolute_difference_as_percent_of_the_mean_size": 14.9, "mean_absolute_difference_in_changes_between_members_as_percent_of_their_mean_size": 37.0}, "r²SCAN-D4 against ωB97M-V": {"on_each_member's_sign": {"agree": 8, "disagree": 0}, "on_each_pair's_order": {"agree": 13, "disagree": 2, "too_close_to_tell": 13}, "mean_difference": -9.2, "mean_absolute_difference_as_percent_of_the_mean_size": 19.3, "mean_absolute_difference_in_changes_between_members_as_percent_of_their_mean_size": 51.1}, "LC-ωPBE-D3(BJ) against ωB97M-V": {"on_each_member's_sign": {"agree": 8, "disagree": 0}, "on_each_pair's_order": {"agree": 22, "disagree": 1, "too_close_to_tell": 5}, "mean_difference": 17.4, "mean_absolute_difference_as_percent_of_the_mean_size": 35.9, "mean_absolute_difference_in_changes_between_members_as_percent_of_their_mean_size": 36.3}, "ωB97M-V in C-PCM against ωB97M-V": {"on_each_member's_sign": {"agree": 8, "disagree": 0}, "on_each_pair's_order": {"agree": 21, "disagree": 0, "too_close_to_tell": 7}, "mean_difference": 9.93, "mean_absolute_difference_as_percent_of_the_mean_size": 20.5, "mean_absolute_difference_in_changes_between_members_as_percent_of_their_mean_size": 26.5}}}, {"quantity": "the free energy of the whole reaction with the neutral reagent, between separate molecules with no explicit water at 25 °C, in kJ/mol", "methods_and_checks": ["Each cluster is a free molecule, whose name gives the bond that breaks after a dash, or as atoms 1 and 2 of its SMILES, and one step's rate isn't a film's etch rate. The functionals' values are def2-TZVPD single points by PySCF 2.15.1, in SMD water unless another continuum is named, on B3LYP-D4's structures, which a learned potential proposed, and with B3LYP-D4's vibrations. Any CCSD(T) is Psi4 1.11's DLPNO, with MP2's correction to the basis limit and ωB97M-V's solvation. The separate reactants are the cluster alone, and the etchant with its waters, each at 1 mol/L but for water, which is pure.", "Against eight measured equilibria, ωB97M-V's net reactions are 28 kJ/mol (109%) too favourable for the four in which HF replaces a borate's OH, and 6 (47%) off on average for the rest.", {"for": ["HF"], "about": "Against the NBS tables (Wagman et al., J. Phys. Chem. Ref. Data 11, Suppl. 2, 1982), ωB97M-V in SMD hydrates a lone HF 14 kJ/mol (43%) too weakly, and a water 4 kJ/mol (16%) too strongly, which by itself makes the side with HF too high."}], "members": [{"member": "water", "ωB97M-V": -111.4, "PBE0-D3(BJ)": -94.4, "r²SCAN-D4": -109.8, "LC-ωPBE-D3(BJ)": -97.7, "CCSD(T)": -112.3, "ωB97M-V in C-PCM": -116.3}, {"member": "HF", "ωB97M-V": -123.1, "PBE0-D3(BJ)": -105.1, "r²SCAN-D4": -124.6, "LC-ωPBE-D3(BJ)": -107.3, "CCSD(T)": -126.7, "ωB97M-V in C-PCM": -125.6}, {"member": "H₂O₂, as an oxidant", "ωB97M-V": -509.9, "PBE0-D3(BJ)": -487.4, "r²SCAN-D4": -502.1, "LC-ωPBE-D3(BJ)": -500.4, "CCSD(T)": -523.6, "ωB97M-V in C-PCM": -512.6}, {"member": "peracetic acid, as an oxidant", "ωB97M-V": -513.3, "PBE0-D3(BJ)": -488.4, "r²SCAN-D4": -496.0, "LC-ωPBE-D3(BJ)": -504.8, "CCSD(T)": -524.2, "ωB97M-V in C-PCM": -514.0}], "agreement": {"margin": 4.0, "all methods": {"on_each_member's_sign": {"agree": 4, "disagree": 0}, "on_each_pair's_order": {"agree": 5, "disagree": 1}}, "PBE0-D3(BJ) against ωB97M-V": {"on_each_member's_sign": {"agree": 4, "disagree": 0}, "on_each_pair's_order": {"agree": 5, "disagree": 0, "too_close_to_tell": 1}, "mean_difference": 20.6, "mean_absolute_difference_as_percent_of_the_mean_size": 6.6, "mean_absolute_difference_in_changes_between_members_as_percent_of_their_mean_size": 1.8}, "r²SCAN-D4 against ωB97M-V": {"on_each_member's_sign": {"agree": 4, "disagree": 0}, "on_each_pair's_order": {"agree": 5, "disagree": 0, "too_close_to_tell": 1}, "mean_difference": 6.3, "mean_absolute_difference_as_percent_of_the_mean_size": 2.2, "mean_absolute_difference_in_changes_between_members_as_percent_of_their_mean_size": 3.9}, "LC-ωPBE-D3(BJ) against ωB97M-V": {"on_each_member's_sign": {"agree": 4, "disagree": 0}, "on_each_pair's_order": {"agree": 5, "disagree": 0, "too_close_to_tell": 1}, "mean_difference": 11.9, "mean_absolute_difference_as_percent_of_the_mean_size": 3.8, "mean_absolute_difference_in_changes_between_members_as_percent_of_their_mean_size": 1.6}, "CCSD(T) against ωB97M-V": {"on_each_member's_sign": {"agree": 4, "disagree": 0}, "on_each_pair's_order": {"agree": 5, "disagree": 0, "too_close_to_tell": 1}, "mean_difference": -7.28, "mean_absolute_difference_as_percent_of_the_mean_size": 2.3, "mean_absolute_difference_in_changes_between_members_as_percent_of_their_mean_size": 2.9}, "ωB97M-V in C-PCM against ωB97M-V": {"on_each_member's_sign": {"agree": 4, "disagree": 0}, "on_each_pair's_order": {"agree": 5, "disagree": 0, "too_close_to_tell": 1}, "mean_difference": -2.7, "mean_absolute_difference_as_percent_of_the_mean_size": 0.9, "mean_absolute_difference_in_changes_between_members_as_percent_of_their_mean_size": 0.8}}}]}